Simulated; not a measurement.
{"formula": "C6H16I4N2Pb", "space_group": "P2_1/c", "property": "spin–orbit splittings at the band edges", "method": {"name": "r²SCAN with spin–orbit coupling", "program": "dft", "known_error": "In our tests on 11 semiconductors with no atom heavier than tellurium, r²SCAN's split-off energies were typically 5% under the measured ones (in Carrier and Wei, arXiv:cond-mat/0403409), while its gaps are usually too narrow, and its spin splittings have had only one test against measurement (Sakano et al., arXiv:1205.3005)."}, "notes": ["The bands, and so the gap, were made self-consistent with spin–orbit coupling, with no atom moved.", "The crystal has an inversion, which with time reversal keeps every level twofold, so no band's spins are split.", "Coordinates of k are in the reciprocal axes of the conventional cell.", "The remaining notes are on the crystal's structure and ground state.", "Without spin–orbit coupling, the gap in r²SCAN+rVV10 of a halide of Tl or Pb is typically about 10% too narrow.", "With spin–orbit coupling a gap in r²SCAN+rVV10 is usually too narrow, so it needn't be nearer the real one than the gap without."], "caution": "The crystal's structure or ground state is in some doubt; see the notes after the results.", "values": {"r²SCAN_gap_without_the_coupling_eV": 2.62, "r²SCAN_gap_with_the_coupling_eV": 1.74, "valence_top_at": "zone-boundary point k = (0.5, 0, 0)", "conduction_bottom_at": "zone-boundary point k = (0.5, 0, 0)", "valence_spin_splitting_meV": 0, "valence_spin_splitting_coefficient_α_eV_Å": 0, "conduction_spin_splitting_meV": 0, "conduction_spin_splitting_coefficient_α_eV_Å": 0}, "structure": {"cell": {"a": 11.806, "b": 8.945, "c": 8.602, "beta": 109.72}, "sites": [["N", "4e", 0.2418, 0.0369, 0.6758], ["H", "4e", 0.1811, 0.531, 0.0906], ["H", "4e", 0.2182, 0.4565, 0.2809], ["H", "4e", 0.235, 0.1442, 0.6276], ["H", "4e", 0.3014, 0.7476, 0.7065], ["H", "4e", 0.3303, 0.6138, 0.9695], ["H", "4e", 0.4298, 0.0538, 0.8052], ["H", "4e", 0.4899, 0.5865, 0.0904], ["H", "4e", 0.4606, 0.7266, 0.3285], ["Pb", "2a", 0, 0, 0], ["C", "4e", 0.3657, 0.5196, 0.2193], ["C", "4e", 0.3817, 0.6846, 0.2325], ["C", "4e", 0.3989, 0.6015, 0.0898], ["I", "4e", 0.0525, 0.6946, 0.8339], ["I", "4e", 0.2779, 0.0854, 0.0983]], "relaxed_in": "r²SCAN+rVV10", "starting_structure": "a measured one from the Crystallography Open Database"}, "ground_state": {"method": "r²SCAN+rVV10", "program": "dft", "energy_above_hull_meV_per_atom": 134, "magnetic_order": "none"}, "notes_on_the_results": {"notes": ["Without the coupling, neither edge is a threefold level that lies clear of the other bands, so no split-off energy is given.", "The remaining notes are on the crystal's structure and ground state.", "The ground state's band edges weren't searched for again with spin–orbit coupling, so its gap with that may be too wide."]}, "run_times": {"this_property": ["r²SCAN single point, 2 runs (58 atoms): 8 s (12 k-points) and 20 s (54 k-points) on 16 vCPUs (AMD EPYC).", "r²SCAN single point with band energies, 2 runs (58 atoms, 12 k-points): 17 s (bands at 23 k-points) and 36 s (bands at 60 k-points) on 16 vCPUs (AMD EPYC).", "r²SCAN+SOC single point with band energies (58 atoms, 12 k-points, with a search for the band edges over many further k-points): 41 s on 16 vCPUs (AMD EPYC).", "Together these used 33 vCPU-minutes."]}}